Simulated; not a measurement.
{"material": "amorphous Al₅₅Sc₃₅Si₁₀ oxide", "nominal_atomic_percent": {"Al": 21.57, "O": 60.78, "Sc": 13.73, "Si": 3.92}, "how_its_cells_were_made": "The learned potential PET-MAD-S 1.6 cooled 6 melts of about 102 atoms (starting temperature 3100 to 3600 K) at 68 to 80 K/ps, with its pressure corrected to DFT's, to 45% of their starting temperature, and then to 300 K in a few ps. VASP, in r²SCAN+rVV10 without spin, then relaxed each glass's atoms and volume at 0 K. Springs kept the hot anions from pairing. So fast a quench leaves more disorder than a real glass has, and the composition may really crystallise or unmix.", "cell": "Number 1 of 6. One cell's values scatter about the glass's.", "atoms_in_the_cell": {"Al": 22, "O": 62, "Sc": 14, "Si": 4}, "structure": {"method": "A learned potential's quench, last relaxed in r²SCAN+rVV10 by our DFT code.", "cubic_cell_side_angstrom": 10.611, "positions_angstrom": {"Al": [[1.93, 10.33, 6.08], [9.41, 0.01, 9.97], [5.02, 4.73, 2.51], [10.05, 6.74, 2.13], [8.69, 3.49, 6.06], [2.06, 4.64, 6.74], [5.92, 4.35, 9.19], [3.12, 3.08, 4.73], [8.1, 0.05, 5.07], [4.0, 6.86, 9.58], [5.8, 6.93, 7.09], [6.14, 9.53, 3.14], [9.45, 7.76, 10.1], [1.07, 5.75, 9.95], [4.93, 0.55, 5.41], [0.55, 7.67, 7.05], [0.21, 8.96, 4.24], [2.24, 5.09, 2.29], [5.24, 2.05, 0.28], [7.19, 9.71, 7.63], [9.74, 1.07, 7.02], [6.53, 10.18, 10.32]], "O": [[1.38, 3.78, 5.31], [10.25, 7.84, 5.49], [8.74, 10.2, 6.81], [9.17, 0.53, 1.06], [7.99, 9.81, 9.37], [3.86, 1.07, 0.77], [10.6, 2.2, 2.57], [9.6, 2.86, 0.2], [6.73, 9.42, 1.35], [8.0, 2.76, 2.24], [7.2, 0.48, 3.46], [7.56, 8.84, 4.08], [2.95, 8.65, 1.96], [10.04, 1.05, 8.79], [10.04, 4.88, 9.5], [4.82, 7.73, 0.28], [5.16, 3.19, 1.59], [8.89, 1.69, 5.49], [8.97, 6.39, 3.64], [10.08, 7.26, 8.41], [0.2, 6.87, 0.43], [4.96, 2.86, 9.37], [5.37, 7.94, 2.83], [9.13, 5.16, 1.38], [3.62, 0.08, 6.5], [1.88, 4.64, 0.58], [8.74, 7.84, 1.33], [1.74, 8.97, 7.21], [1.95, 1.96, 9.81], [6.42, 10.52, 6.08], [0.83, 5.81, 3.0], [9.92, 3.05, 7.29], [2.31, 1.6, 4.12], [9.7, 10.31, 4.1], [1.82, 9.58, 4.48], [4.4, 7.52, 7.98], [5.62, 9.91, 8.77], [1.28, 6.16, 6.48], [6.2, 4.1, 3.83], [2.67, 9.94, 9.76], [6.46, 5.59, 1.86], [0.72, 0.93, 6.27], [7.23, 7.94, 7.18], [6.26, 5.43, 7.87], [4.7, 10.48, 3.72], [1.54, 0.12, 1.26], [2.29, 7.07, 9.77], [6.66, 1.18, 0.25], [7.56, 4.27, 9.83], [3.74, 6.08, 2.0], [9.43, 3.9, 4.46], [7.87, 6.97, 9.81], [4.5, 5.23, 9.83], [8.85, 5.51, 6.29], [3.66, 4.11, 6.27], [0.1, 8.43, 2.58], [6.06, 6.35, 5.45], [4.84, 2.25, 4.89], [7.07, 3.3, 6.62], [3.37, 4.15, 3.31], [1.79, 4.42, 8.54], [10.41, 9.25, 10.22]], "Sc": [[6.17, 2.15, 3.12], [8.02, 4.68, 3.04], [8.81, 9.58, 2.39], [2.74, 0.01, 2.98], [3.13, 3.7, 9.87], [6.87, 7.28, 0.97], [0.21, 2.14, 4.53], [10.57, 5.56, 4.89], [1.44, 8.65, 0.54], [5.68, 4.26, 5.82], [8.42, 5.92, 8.19], [7.95, 7.25, 5.24], [3.7, 9.46, 8.13], [0.21, 2.88, 9.0]], "Si": [[9.33, 2.05, 1.64], [8.95, 4.36, 0.02], [4.18, 7.65, 1.83], [2.46, 0.67, 0.05]]}}, "density": {"method": "The volume that VASP's r²SCAN+rVV10 gave after the learned potential's quench.", "known_error": "It was 4% from the measured density (root mean square) in 45 oxide glasses and dense films.", "g_per_cm3": 3.23}, "thermal_conductivity": {"method": "Calculated by the harmonic theory of Allen and Feldman, in r²SCAN+rVV10 without spin, by our plane-wave PAW DFT code. That relaxed the cell's atoms again at its volume, to 0.003 eV/Å, and found its force constants by perturbation theory, at 500 eV and Γ. They were interpolated to 4×4×4 wavevectors, with the long-ranged forces of the Born charges. A mode's diffusivity sums its couplings to the others by the heat flux, and we gave that sum's delta function a Gaussian's standard deviation of 1.4 meV, which is four spacings of the lower half of the modes. The modes have Bose–Einstein statistics, and the structure is frozen at every temperature. Anharmonicity, the long free paths of sound waves, any electrons' heat and a film's interfaces are left out.", "known_error": "It usually reads low, and it failed its check on films. For about 55 bulk oxide glasses at room temperature, it gave a median 0.8 of the measured value, and 0.65 to 1.1 for eight in ten. About a quarter of those were measured as diffusivities, which we multiplied by our own heat capacities. For 19 oxide and nitride films the median was 0.8 too, but that range was 0.5 to 1.6, and it predicted the changes between one laboratory's films no better than assuming none. In–Zn and In–Ga–Zn oxides read 0.45 to 0.75, and no oxide of Hf or Zr could be checked. Other temperatures are nearly unchecked, and the cold values can be much lower still, as Si₃N₄'s was at 100 K.", "at_300_k_w_per_m_k": 1.26, "along_x_y_and_z_at_300_k_w_per_m_k": [1.3, 1.27, 1.21], "by_temperature_w_per_m_k": {"100 K": 0.533, "150 K": 0.811, "200 K": 1.01, "250 K": 1.16, "300 K": 1.26, "400 K": 1.39, "500 K": 1.47, "600 K": 1.51}}, "dielectric_response": {"method": "Perturbation theory in r²SCAN+rVV10 by our DFT code, on a shifted 2×2×2 mesh, with the ions' part from the harmonic modes at Γ. One soft mode can dominate that part in a cell.", "known_error": "These weren't themselves checked against measurements. In 356 oxide cells both constants were a median 2% above those of a method in VASP, whose static constant erred by about 25% against measured oxides. That one was 1.6 to 1.8 times too high for five of nine films with much La or Zr, and only 0.4 to 0.6 of the four highest measured constants, those of Nb₂O₅, SrTa₂O₆, LaLuO₃ and a bismuth borate.", "electronic_dielectric_constant": 3.19, "static_dielectric_constant": 11.0, "mean_born_charges_e": {"Al": 2.78, "O": -1.99, "Sc": 3.53, "Si": 3.28}}, "run_times": ["r²SCAN+rVV10 relaxation, perturbation theory with a field and Allen–Feldman sums in our DFT code (102 atoms): 445 s on 16 vCPUs (AMD EPYC)."]}